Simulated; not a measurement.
{"formula": "SrNiCr2O8", "space_group": "R-3", "property": "refractive index and optical absorption", "method": {"name": "r²SCAN+U by independent particles, moved to HSE06's gap, without excitons, local fields, phonons or spin–orbit coupling", "program": "dft", "known_error": "We have no test on magnets, and in our tests on 54 other crystals with direct gaps over 1.2 eV, it missed the refractive index measured below the gap by 3% on average."}, "notes": ["In a magnet one shift for all transitions is crude, and those within an ion's own shell, which colour many such crystals, are missing.", "The onsets share the error of HSE06's gap. In our tests on 44 magnetic insulators of 3d metals, HSE06 missed the measured gap, mostly an edge of absorption, by 0.7 eV on average, and was usually too wide.", "Coordinates of k are in the reciprocal axes of the conventional cell.", "The remaining notes are on the crystal's structure and ground state.", "In our tests on oxides of divalent Mn or Ni, the gap in r²SCAN with a U was mostly too narrow, by up to 1.8 eV.", "r²SCAN+U can choose the wrong magnetic order, or give one to a crystal that really has none."], "caution": "The crystal's structure or ground state is in some doubt; see the notes after the results.", "structure": {"cell": {"a": 4.917, "c": 21.141}, "sites": [["Sr", "3a", 0, 0, 0], ["Ni", "3b", 0, 0, 0.5], ["Cr", "6c", 0, 0, 0.2458], ["O", "6c", 0, 0, 0.3233], ["O", "18f", 0.0095, 0.3504, 0.8903]], "relaxed_in": "r²SCAN+U (U = 2.4 eV on Ni and 1 eV on Cr)", "starting_structure": "a calculated one from the Alexandria database"}, "values": {"refractive_index_at_long_wavelengths": 2.21, "electronic_permittivity": 4.89, "refractive_index_at_589_nm": 2.32, "refractive_index_at_589_nm_by_polarisation": {"across c": 2.34, "along c": 2.26}, "birefringence_at_long_wavelengths": 0.066, "birefringence_at_589_nm": 0.08, "abbe_number": 15, "onset_of_direct_absorption_at_1_per_μm_eV": 3.67, "onset_above_band_gap_eV": 0.04, "onset_of_direct_absorption_at_10_per_μm_eV": 4.0, "direct_absorption_at_589_nm_per_μm": 0, "efficiency_of_an_ideal_solar_cell_0.5_μm_thick_by_direct_absorption_percent": 0.6}, "ground_state": {"method": "r²SCAN+U", "program": "dft", "energy_above_hull_meV_per_atom": 57, "magnetic_order": "ferromagnetic", "kind_of_order_is_decided_in_this_method": false}, "notes_on_the_results": {"notes": ["Every transition is moved up by 1.07 eV, which makes the least direct gap 3.67 eV, as in HSE06. The band gap in HSE06 is 3.63 eV, and without a phonon or the flip of a spin nothing is absorbed between the two.", "The transition across r²SCAN+U's least direct gap, at the zone-boundary point k = (0, 0.5, 1), is weak: its Kane energy 2|p|²/m is 0.35 eV, as a mean over polarisations (0.49 across c and 0.07 along c). The first transition at that point whose mean Kane energy is 1 eV or more lies 0.76 eV higher.", "The polarisations' onsets lie close together: their spread, from where one reaches 1 per μm to where all do, is 0.06 eV.", "Up to 11 eV, the mean ε₂, smoothed by 0.1 eV, has peaks of 6.5 at 4.7 eV, 6.3 at 7.0 eV and 4.4 at 8.7 eV.", "The remaining notes are on the crystal's structure and ground state.", "The magnetic order is undecided, since the lowest states are too close to rank with confidence."]}, "run_times": {"this_property": ["HSE06 single point with band energies (12 atoms, 49 k-points, bands at 4 k-points, spin-polarised): 30 s on 16 vCPUs (AMD EPYC).", "r²SCAN+U single point with independent-particle optics (12 atoms, 256 k-points, 107 bands, k·p interpolation between the k-points, spin-polarised): 49 s on 16 vCPUs (AMD EPYC).", "r²SCAN+U single point with independent-particle optics (12 atoms, 256 k-points, 1 k-point for the optics, 39 empty bands, spin-polarised): 21 s on 16 vCPUs (AMD EPYC).", "Together these used 27 vCPU-minutes."]}}